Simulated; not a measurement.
{"formula": "Ba2SbI", "space_group": "R-3m", "property": "refractive index and optical absorption", "method": {"name": "r²SCAN+rVV10 by independent particles, moved to HSE06's gap, without excitons, local fields, phonons or spin–orbit coupling", "program": "dft", "known_error": "In our tests on 54 crystals with direct gaps over 1.2 eV, it missed the refractive index measured below the gap by 3% on average, while Abbe numbers were about a quarter too high, and absorption near the edge was often only half the measured."}, "notes": ["If p, d or f levels of Sb and I form a band edge, spin–orbit coupling mixes them, which can brighten a weak or forbidden transition, though not one that parity forbids, and can shrink the spread between polarisations.", "The onsets share the error of HSE06's gap. In our tests on 150 semiconductors to which it gave 1 to 4 eV, HSE06 missed the measured gap by 0.3 eV on average, and was up to about 1 eV too narrow in ionic ones.", "Coordinates of k are in the reciprocal axes of the conventional cell.", "The remaining notes are on the crystal's structure and ground state.", "Without spin–orbit coupling, a narrow gap in r²SCAN+rVV10 of a compound of Sb, Te, Hg or Tl can be too wide as well as too narrow.", "With spin–orbit coupling a gap in r²SCAN+rVV10 is usually too narrow, so it needn't be nearer the real one than the gap without."], "caution": "Some of these results are doubtful; see the notes after them.", "values": {"refractive_index_at_long_wavelengths": 2.49, "electronic_permittivity": 6.19, "refractive_index_at_589_nm": 2.84, "refractive_index_at_589_nm_by_polarisation": {"across c": 2.84, "along c": 2.85}, "birefringence_at_long_wavelengths": 0.031, "birefringence_at_589_nm": 0.013, "abbe_number": null, "onset_of_direct_absorption_at_1_per_μm_eV": 1.61, "onset_above_band_gap_eV": 0.08, "onset_of_direct_absorption_at_10_per_μm_eV": 2.15, "direct_absorption_at_589_nm_per_μm": 9.6, "efficiency_of_an_ideal_solar_cell_0.5_μm_thick_by_direct_absorption_percent": 28.3}, "structure": {"cell": {"a": 5.051, "c": 24.539}, "sites": [["Ba", "6c", 0, 0, 0.2603], ["Sb", "3a", 0, 0, 0], ["I", "3b", 0, 0, 0.5]], "relaxed_in": "r²SCAN+rVV10", "starting_structure": "a calculated one, made by putting other elements into a structure from the Materials Project or the Crystallography Open Database and relaxing it with the learned potential PET-OMat"}, "ground_state": {"method": "r²SCAN+rVV10", "program": "dft", "energy_above_hull_meV_per_atom": 0, "magnetic_order": "none"}, "notes_on_the_results": {"notes": ["Every transition is moved up by 0.36 eV, which makes the least direct gap 1.60 eV, as in HSE06. The band gap in HSE06 is 1.53 eV, and without phonons nothing is absorbed between the two.", "The transition across r²SCAN+rVV10's least direct gap, at the zone-boundary point k = (0, 0.5, 1), is weak: its Kane energy 2|p|²/m is 0.55 eV, as a mean over polarisations (0.83 across c and 0.00 along c). The first transition at that point whose mean Kane energy is 1 eV or more lies 2.88 eV higher.", "Some polarisation reaches 1 per μm at 1.60 eV, and at 1.75 eV all of them do, a spread of 0.16 eV. By axis, it is first reached at 1.60 eV across c and 1.75 eV along c.", "Up to 9 eV, the mean ε₂, smoothed by 0.1 eV, has peaks of 4.7 at 2.6 eV and 6.3 at 5.6 eV.", "Light of 589 nm lies above the direct gap, so the index there is the real part of a complex one, which we haven't tested and which can change fast with the wavelength. The mean index rises by 0.0279 from 656 to 486 nm, for an Abbe number of 66.0, which doesn't count, since the crystal absorbs at or near those wavelengths.", "Sunlight (AM1.5G) offers 28.0 mA/cm² above the band gap of 1.53 eV, of which a film 500 nm thick on a mirror, with no reflection at its front, absorbs 25.0 by direct transitions. With only the radiative loss of a perfect absorber with that gap, a film's efficiency would be 28.3%.", "Spin–orbit coupling, which is left out, narrows the least direct gap by 0.11 eV, and may move the onsets by as much."]}, "run_times": {"this_property": ["HSE06 single point with band energies (4 atoms, 108 k-points, bands at 2 k-points): 10 s on 16 vCPUs (AMD EPYC).", "r²SCAN+rVV10 single point with independent-particle optics (4 atoms, 108 k-points, 67 bands, k·p interpolation between the k-points): 19 s on 4 vCPUs (AMD EPYC).", "r²SCAN+rVV10 single point with independent-particle optics (4 atoms, 108 k-points, 1 k-point for the optics, 19 empty bands): 12 s on 4 vCPUs (AMD EPYC).", "Together these used 4.7 vCPU-minutes."]}}